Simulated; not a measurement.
{"formula": "Dy2B4O9", "space_group": "P-1", "property": "large polarons", "method": {"name": "r²SCAN, by Fröhlich's model and Feynman's solution of it, from the band masses, the Born charges and the vibrations at Γ", "program": "our DFT code", "known_error": "In our tests on six simple semiconductors and halides, the electrons' coupling lay within 20% of the value that follows from measurements in five (listed by Devreese, arXiv:cond-mat/0004497) and was half of it in CuCl (whose measured phonon we took from memory), and holes, edges of d or f bands and compounds of Pb, Bi or Po weren't tested; none of those tests used our PAW files with 4f in the core."}, "notes": ["With 4f held in the core, the band edges are those of the other electrons, and the real crystal may have a 4f level between them.", "Masses are in electron masses, at the polar phonons' energy from each band edge, and α is the Fröhlich coupling. The model leaves out short-range forces, which can trap a carrier whatever its α.", "Here k is in the reciprocal vectors of the cell that is given.", "The remaining notes are on the crystal's structure and ground state.", "The measured crystal that matches it was made under high pressure, and may be only metastable at normal pressure.", "Dy is calculated as trivalent, with its 4f electrons held in the core, so their moment and levels are left out. Its PAW file is pslibrary's, regenerated with an added f projector that was set by agreement with VASP.", "The gap in r²SCAN is usually too narrow, but the 4f levels that are left out, above all Pr's and Tb's, can really lie inside a wide gap, and make the real one narrower still."], "structure": {"cell": {"a": 6.132, "b": 6.394, "c": 7.46, "alpha": 102.54, "beta": 97.26, "gamma": 102.51}, "sites": [["Dy", "2i", 0.0489, 0.0912, 0.2862], ["Dy", "2i", 0.387, 0.6764, 0.3586], ["B", "2i", 0.1251, 0.3562, 0.6506], ["B", "2i", 0.1611, 0.6819, 0.9264], ["B", "2i", 0.2318, 0.334, 0.9808], ["B", "2i", 0.4957, 0.1464, 0.1909], ["O", "2i", 0.0046, 0.79, 0.0205], ["O", "2i", 0.0373, 0.5368, 0.7479], ["O", "2i", 0.0805, 0.8183, 0.4458], ["O", "2i", 0.2635, 0.2628, 0.7887], ["O", "2i", 0.275, 0.5722, 0.0402], ["O", "2i", 0.2798, 0.4066, 0.5235], ["O", "2i", 0.3114, 0.8688, 0.8782], ["O", "2i", 0.3623, 0.2838, 0.1439], ["O", "2i", 0.4315, 0.045, 0.3254]], "relaxed_in": "r²SCAN", "starting_structure": "a measured one from the Crystallography Open Database"}, "values": {"electron_frohlich_coupling": 6.55, "electron_polaron_binding_meV": null, "electron_polaron_mass_m_e": null, "hole_frohlich_coupling": null, "hole_polaron_binding_meV": null, "hole_polaron_mass_m_e": null, "mean_longitudinal_polar_phonon_meV": 70}, "ground_state": {"method": "r²SCAN", "program": "our DFT code", "energy_above_hull_meV_per_atom": 17, "magnetic_order_without_4f_moments": "none"}, "notes_on_the_results": {"notes": ["ε∞ is 3.40 and ε₀ is 11.1, and 1/ε∞ − 1/ε₀, as a mean over directions, is 0.203. The longitudinal polar modes that screen most lie between 27 and 163 meV. One mean stands for them only roughly.", "Electrons, at a point near k = (0.43, 0.29, −0.49): the conductivity mass is 5.3, and α uses ⟨√m⟩² = 4.6. Summed over the polar modes, α is 6.55, and with a mean phonon of 70 meV the length √(ħ/2mω) is 3.4 Å. The polaron is bound by 520 meV, and its mass is 76. With the band's anisotropy, the coupling adds to the polaron's mass, to first order, as α = 7.79 would in a round band. By direction and band, the masses run from about 2.1 to 14 or more, so one mass stands for them only roughly. The polaron's binding and mass count as no value, since so strongly coupled a carrier may well trap itself and hop, which a large polaron's model doesn't describe. Many carriers would lie further from the edge than the band was followed, so the conductivity mass and the polaron's mass are rough.", "Holes, at the zone-boundary point k = (0, 0.5, −0.5): the conductivity mass is 6.5, and α uses ⟨√m⟩² = 6.3. Summed over the polar modes, α is 7.46, and with a mean phonon of 71 meV the length √(ħ/2mω) is 2.9 Å. The polaron is bound by 624 meV, and its mass is 230. With the band's anisotropy, the coupling adds to the polaron's mass, to first order, as α = 10.11 would in a round band. By direction and band, the masses run from about 2.2 to 25 or more, so one mass stands for them only roughly. The polaron's binding and mass are unsure, since so strongly coupled a carrier may well trap itself and hop, which a large polaron's model doesn't describe. Many carriers would lie further from the edge than the band was followed, so the conductivity mass and the polaron's mass are rough. None of these numbers for the holes counts as a value, since in r²SCAN another valley at a point near k = (0.33, 0.43, −0.07), or a flat stretch of the band, lies within 0.05 eV of their edge, and the model leaves that out.", "Each band within 0.12 eV of an edge is calculated out to 0.4 Å⁻¹ from it, and interpolated smoothly between the calculated directions. The conductivity mass is from the carriers' mean squared speed in those bands, by Boltzmann's weights. Their kT is set to two fifths of the phonons' energy, so that a parabolic band's current would be carried at that energy.", "For the coupling and the range of masses, a band is taken as a parabola in each direction, which understates α and the polaron's mass where it flattens further out. Where it doesn't reach the phonons' energy, the parabola is fitted where it comes nearest to that, and is rough. In the coupling, a split-off band counts by its Boltzmann factor at 300 K, or is left out if it's over 0.04 eV away and flat in some direction. A polaron's mass is the conductivity mass times the factor that Feynman's whole solution gives for the ellipsoid that best fits its band."]}, "run_times": {"this_property": ["Our DFT code, r²SCAN DFPT Γ-point phonons, permittivity and Born charges with their ground state (30 atoms, 36 k-points): 24 min on 16 vCPUs (AMD EPYC).", "Our DFT code, r²SCAN single point with band energies, 6 runs (30 atoms, 36 k-points): from 6 s (bands at 1 k-point) to 85 s (bands at 393 k-points) on 16 vCPUs, summing to 2.3 min.", "Together these used 7.0 vCPU-hours."]}}